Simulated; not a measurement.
{"formula": "Rb3Pm3PaS8", "space_group": "R-3m", "property": "magnetic ground state among collinear orders", "method": {"name": "r²SCAN+rVV10", "program": "our DFT code", "known_error": "On compounds of Ce, Yb and the actinides in our tests, it told rightly whether a magnet has a net moment or is an antiferromagnet in 29 of 41, and gave moments to 30 of 43 that have no magnetic order. Its competing phases and elements may have used any of our builds. Put on one zero, their energies agreed within 0.13 meV per atom in nine of ten, but about one magnetic run in fifty ended in another state."}, "notes": ["The moments are spins alone, and a site's is that within a sphere whose radius is about 0.4 of its atom's shortest bond.", "The values with spin–orbit coupling rest on a further run, with no atom moved and the spins started along c. All the others leave it out. That run, and the one without it on the same k-points, are VASP's in r²SCAN, since our DFT code can't add it with our PAW files that hold 4f electrons in the core. VASP's hold them there too.", "Few compounds of Pa have been made, so a missing competing phase is likelier than usual.", "Pm is calculated as trivalent, with its 4f electrons held in the core, so their moment and levels are left out. Its PAW file is pslibrary's, regenerated with an added f projector that was set by agreement with VASP.", "A partly filled 5f shell has several states in r²SCAN, and a calculation can end in one that is up to 0.1 eV per atom above the lowest, with another gap and another ranking of the magnetic orders.", "The moments on protactinium are the spins alone, without the orbital moment, which opposes the spin and is usually as large or larger. The real moments on protactinium, and their order, may be quite different, or they may vanish.", "r²SCAN puts the filled 5f levels of protactinium too high and the empty ones too low, so the real gap may be much wider than r²SCAN's.", "The ground state's values with spin–orbit coupling are our DFT code's without it, plus the changes that VASP finds in r²SCAN, since our DFT code can't add it with our PAW files that hold 4f electrons in the core."], "caution": "Some of these results are doubtful; see the notes after them.", "structure": {"cell": {"a": 8.255, "c": 23.136}, "sites": [["Rb", "9d", 0.5, 0, 0.5], ["Pm", "9e", 0.5, 0, 0], ["Pa", "3a", 0, 0, 0], ["S", "6c", 0, 0, 0.2677], ["S", "18h", 0.162, 0.838, 0.064]], "relaxed_in": "r²SCAN+rVV10", "starting_structure": "a calculated one from the Alexandria database"}, "values": {"magnetic_order_without_4f_moments": "ferromagnetic", "kind_of_order_is_decided_in_this_method": false, "net_moment_without_4f_moments_μB_per_formula_unit": 1.0, "magnetisation_without_4f_moments_T": 0.026, "site_moments_without_4f_moments_μB": {"Pa": 0.9}, "with_spin_orbit": {"sizes_of_spin_moments_without_4f_moments_μB": {"Pa": 0.87}, "net_spin_moment_without_4f_moments_μB_per_formula_unit": 0.95}, "without_it_on_the_same_k_points": {"sizes_of_spin_moments_without_4f_moments_μB": {"Pa": 0.91}, "net_spin_moment_without_4f_moments_μB_per_formula_unit": 1.0}, "list_of_orders": [{"order": "spins opposed in 2/3 of the Pa–Pa pairs at 8.26 Å and 1/3 at 9.07 Å", "energy_meV_per_magnetic_atom": -0.3}, {"order": "spins opposed in 2/3 of the Pa–Pa pairs at 8.26 Å and 2/3 at 9.07 Å", "energy_meV_per_magnetic_atom": -0.3}, {"order": "spins opposed in none of the Pa–Pa pairs at 8.26 Å and all at 9.07 Å", "energy_meV_per_magnetic_atom": 0.0}, {"order": "parallel spins", "energy_meV_per_magnetic_atom": 0}]}, "ground_state": {"method": "r²SCAN+rVV10", "program": "our DFT code", "energy_above_hull_meV_per_atom": 13}, "notes_on_the_results": {"notes": ["By their coarse meshes of k-points, the list's energies can be several meV off.", "The magnetic order is undecided, since the lowest states are too close to rank with confidence. One of them has opposed spins and no net moment, and the values are for another. The spins lie 8.3 Å or more apart and hardly couple, so they would be paramagnetic at all but the lowest temperatures.", "No state is clearly lower than this one, of those found from five collinear starts. The list's distances and energies, per Pa, are from rougher runs with fewer k-points, on the structure relaxed from parallel spins. With the full k-points, and relaxed only where that promised a gain, the best other state lies 0.3 meV per Pa lower. That is so slight that parallel spins are shown by convention. The gap depends on the order: in r²SCAN+rVV10 and on the same k-points, another state, with opposed spins and no net moment, has a gap that is 0.06 eV wider. The list leaves out the state without moments, which lies at +449.", "The ground state's band edges weren't searched for again with spin–orbit coupling, so its gap with that may be too wide."]}}